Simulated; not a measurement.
{"formula": "La2IrPtZn", "space_group": "P4/nmm", "property": "electric field gradients and quadrupole couplings", "method": {"name": "r²SCAN", "program": "dft", "known_error": "These runs use's own PAW data, which differ from the ground state's."}, "notes": ["The gradients are for atoms at rest. Vzz is the tensor's principal value of largest size. A coupling is the size of eQVzz/h, for the isotope's tabulated quadrupole moment Q (Stone, IAEA, INDC(NDS)-0833, 2021). A site's number counts its element's sites in the structure's order.", "Spin–orbit coupling is left out, which can move the gradients at and beside Ir and Pt. In our tests it moved some heavy elements' by next to nothing, and Bi's in Bi₂Se₃ by over half.", "We haven't compared a gradient at Pt with measurement, so the known error doesn't cover it."], "caution": "Some of these results are doubtful; see the notes after them.", "structure": {"origin_choice": 2, "cell": {"a": 4.181, "c": 13.645}, "sites": [["La", "2c", 0.25, 0.25, 0.1898], ["La", "2c", 0.25, 0.25, 0.6091], ["Ir", "2c", 0.25, 0.25, 0.3885], ["Pt", "2c", 0.25, 0.25, 0.8823], ["Zn", "2a", 0.75, 0.25, 0]], "relaxed_in": "r²SCAN", "starting_structure": "a calculated one from the Alexandria database"}, "values": {"sites": {"La1": {"Vzz_1e21_V_per_m2": 6.21, "asymmetry": 0.0, "isotope": "139La", "quadrupole_coupling_size_MHz": 30.9, "highest_NQR_line_MHz": 6.62}, "La2": {"Vzz_1e21_V_per_m2": 3.62, "asymmetry": 0.0, "isotope": "139La", "quadrupole_coupling_size_MHz": 18.0, "highest_NQR_line_MHz": 3.86}, "Ir": {"Vzz_1e21_V_per_m2": 12.8, "asymmetry": 0.0, "Vzz_axis": "along c (towards a neighbouring La)", "isotope": "191Ir", "quadrupole_coupling_size_MHz": 253, "highest_NQR_line_MHz": 127}, "Pt": {"Vzz_1e21_V_per_m2": -12.8, "asymmetry": 0.0}, "Zn": {"Vzz_1e21_V_per_m2": -1.34, "asymmetry": 0.0, "isotope": "67Zn", "quadrupole_coupling_size_MHz": 3.96, "highest_NQR_line_MHz": 1.19}}}, "ground_state": {"method": "r²SCAN", "program": "dft", "energy_above_hull_meV_per_atom": 68, "magnetic_order": "none"}, "notes_on_the_results": {"notes": ["By Löwdin's projections in the DFT code, Ir's d orbitals hold 8.22 electrons, and dxy + dx²−y² − (dxz + dyz)/2 − dz² is +0.07, with z along the axis of Vzz. These counts move charge from anions to cations, so they compare only between sites with like neighbours, and to about 0.03 electron. A positive imbalance makes Vzz more positive, but uneven p orbitals, which aren't counted, often outweigh it.", "The gradient at Pt is what is left of large parts that cancel.", "The gradient at Ir is less sure than the known error says.", "At La1, La2, Pt and Zn, a coarser mesh of k-points may change the gradient by up to a quarter, or by 0.04 × 10²¹ V/m² where it is small."]}, "run_times": {"this_property": ["r²SCAN single point with electric field gradients (10 atoms, 1,568 k-points): 2.5 min on 4 vCPUs (Intel Xeon).", "r²SCAN single point with electric field gradients on a coarser k-mesh as a check (10 atoms, 768 k-points): 2.1 min on 4 vCPUs (Intel Xeon).", "r²SCAN single point (10 atoms, 392 k-points): 43 s on 4 vCPUs (AMD EPYC).", "Together these used 22 vCPU-minutes."]}}